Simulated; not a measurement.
{"formula": "Y7Co6Sn23", "space_group": "P-3m1", "property": "orbital make-up of the electronic states", "method": {"name": "r²SCAN, with Löwdin's projections of the states", "program": "our DFT code", "known_error": "In our tests on 61 crystals, our DFT code and VASP agreed within 0.05 eV on a centre and 1 point on a share nine times in ten, but another choice of orbitals often changes a share by 10 to 60% of itself, and typically moves a centre by 0.1 eV, or by 0.3 for an early metal's d and 0.7 for a metal's p."}, "notes": ["Our DFT code projects the states on free atoms' orbitals, made orthogonal by Löwdin's method, and our own script averages over energy, so counts and shares are approximate.", "A shell's centre is the mean energy of the middle 80% of its filled states, over all its element's atoms, and its marks are the means around their 10% and 90% points. Its count includes its share of the bonds, so a formally empty shell has one too.", "Energies are from the Fermi level, and states are counted down to −12 eV, or −17 for Y 4d, Sn 5s and Sn 5p. A shell may have gaps between its marks, so its centre is a mean and needn't be a level. Weight in a distant band can pull a mark far out, and the centre too.", "Densities of states are of both spins, and are converged to about 5%, except beside narrow peaks and in dips. Those at the Fermi level are averaged over about 0.1 eV, so beside a steep edge they take in its tail.", "The rest of the states lies in shells that aren't named, such as most elements' outer s, or in no orbital, as between the atoms. Most metals' empty p shells aren't projected on, so their neighbours' counts and shares take in part of that weight.", "The d shell of Y is wide enough to take in part of the neighbours' states, so its weight in the filled states and at the Fermi level can be too high.", "These states are calculated without spin–orbit coupling, which would split Sn 5p.", "The remaining notes are on the crystal's structure and ground state.", "r²SCAN puts the magnetic metals Cr, Fe and Co too low in energy beside many of their compounds, so one that has been made can seem unstable, most of all where that element is among its competing phases. r²SCAN puts grey tin, the reference for Sn, about 0.1 eV per atom too far below white tin, the metal (against the real difference in Mehl et al., arXiv:2010.07168). So a metal's formation energy can be about 0.1 eV too high for each Sn atom, as our fit to measured intermetallics also finds, with a wide scatter. That changes its energy above the hull only where elemental Sn is a competing phase."], "caution": "The crystal's structure or ground state is in some doubt; see the notes after the results.", "values": {"filled_shells": {"Y 4d": {"electrons_per_atom": 2.3, "centre_eV": -2.65, "lower_mark_eV": -7.4, "upper_mark_eV": -0.7}, "Co 3d": {"electrons_per_atom": 8.1, "centre_eV": -1.71, "lower_mark_eV": -2.9, "upper_mark_eV": -0.9}, "Sn 5s": {"electrons_per_atom": 1.5, "centre_eV": -7.39, "lower_mark_eV": -10.2, "upper_mark_eV": -3.0}, "Sn 5p": {"electrons_per_atom": 2.6, "centre_eV": -3.22, "lower_mark_eV": -7.9, "upper_mark_eV": -1.0}}, "states_at_the_fermi_level_per_eV_per_atom": 0.26, "mean_states_per_eV_per_atom_in_ranges_from_the_fermi_level": {"−1.5 to 0 eV": 0.77, "−0.3 to 0 eV": 0.21, "0 to 0.3 eV": 0.42, "0 to 1.5 eV": 0.53}, "shares_at_the_fermi_level_percent": {"Sn 5p": 35, "Co 3d": 33, "Y 4d": 20, "Sn 5s": 8, "the rest": 5}, "states_at_the_fermi_level_per_eV_per_atom_of_its_element": {"Y 4d": 0.26, "Co 3d": 0.52, "Sn 5s": 0.032, "Sn 5p": 0.14}}, "structure": {"cell": {"a": 9.683, "c": 9.856}, "sites": [["Y", "1a", 0, 0, 0], ["Y", "6i", 0.4775, 0.5225, 0.3069], ["Co", "6i", 0.167, 0.833, 0.8036], ["Sn", "1b", 0, 0, 0.5], ["Sn", "2d", "1/3", "2/3", 0.1126], ["Sn", "2d", "1/3", "2/3", 0.8198], ["Sn", "6g", 0.3468, 0, 0], ["Sn", "6i", 0.1165, 0.8835, 0.2757], ["Sn", "6i", 0.219, 0.781, 0.5502]], "relaxed_in": "r²SCAN", "starting_structure": "a calculated one from the Materials Project"}, "ground_state": {"method": "r²SCAN", "program": "our DFT code", "energy_above_hull_meV_per_atom": 15, "magnetic_order": "none"}, "notes_on_the_results": {"notes": ["Within 1.5 eV of the Fermi level the density of states, per eV and atom and averaged over about 0.1 eV, is highest (1.66) at −1.30 eV. It stays above half of that from −2.38 to −0.88 eV, which reaches beyond those 1.5 eV. Within 1.5 eV of the Fermi level it is lowest (0.20) at −0.15 eV.", "The remaining notes are on the crystal's structure and ground state.", "Learned potentials relaxed some other structures of this formula and put them higher, and DFT didn't calculate them, so one may still be lower."]}, "run_times": {"this_property": ["Our DFT code, r²SCAN single point with density of states (36 atoms, 100 k-points, 448-point k-mesh for the density of states): 2.1 min on 16 vCPUs (AMD EPYC)."]}}